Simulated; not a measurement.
{"formula": "Ba2CuIrO6", "space_group": "I4/m", "property": "refractive index and optical absorption", "method": {"name": "r²SCAN by independent particles, moved to HSE06's gap, without excitons, local fields, phonons or spin–orbit coupling", "program": "dft", "known_error": "We have no test on magnets, and in our tests on 54 other crystals with direct gaps over 1.2 eV, it missed the refractive index measured below the gap by 3% on average."}, "notes": ["Spin–orbit coupling, which is left out, may change the gap and this spectrum.", "The onsets share the error of HSE06's gap. In our tests on 44 magnetic insulators of 3d metals, HSE06 missed the measured gap, mostly an edge of absorption, by 0.7 eV on average, and was usually too wide.", "The remaining notes are on the crystal's structure and ground state.", "The magnetic orders were compared without spin–orbit coupling, which is strong on Ir, and can change which is lowest.", "r²SCAN can choose the wrong magnetic order, or give one to a crystal that really has none."], "caution": "Some of these results are doubtful; see the notes after them.", "values": {"refractive_index_at_long_wavelengths": 2.76, "electronic_permittivity": 7.64, "refractive_index_at_589_nm": 3.83, "refractive_index_at_589_nm_by_polarisation": {"across c": 4.23, "along c": 2.88}, "birefringence_at_long_wavelengths": 0.466, "birefringence_at_589_nm": 1.473, "abbe_number": null, "onset_of_direct_absorption_at_1_per_μm_eV": 2.0, "onset_above_band_gap_eV": 0.16, "onset_of_direct_absorption_at_10_per_μm_eV": 2.1, "direct_absorption_at_589_nm_per_μm": 11, "efficiency_of_an_ideal_solar_cell_0.5_μm_thick_by_direct_absorption_percent": 22.1}, "structure": {"cell": {"a": 5.53, "c": 8.709}, "sites": [["Ba", "4d", 0, 0.5, 0.25], ["Cu", "2a", 0, 0, 0], ["Ir", "2b", 0, 0, 0.5], ["O", "4e", 0, 0, 0.2785], ["O", "8h", 0.2308, 0.2727, 0]], "relaxed_in": "r²SCAN", "starting_structure": "a calculated one, made by putting other elements into a structure from the Materials Project or the Crystallography Open Database and relaxing it with the learned potential PET-OMat"}, "ground_state": {"method": "r²SCAN", "program": "dft", "energy_above_hull_meV_per_atom": 14, "magnetic_order": "antiferromagnetic"}, "notes_on_the_results": {"notes": ["Every transition is moved up by 1.25 eV, which makes the least direct gap 1.88 eV, as in HSE06. The band gap in HSE06 is 1.84 eV, and without phonons nothing is absorbed between the two.", "The transition across r²SCAN's least direct gap is forbidden or nearly so: its Kane energy 2|p|²/m is under 0.01 eV. No transition at that point up to 3.0 eV higher has a mean Kane energy of 1 eV.", "The polarisations' onsets lie close together: their spread, from where one reaches 1 per μm to where all do, is 0.03 eV.", "Up to 9 eV, the mean ε₂, smoothed, has peaks of 9.9 at 2.5 eV, 9.0 at 3.6 eV and 4.4 at 6.1 eV.", "Light of 589 nm lies above the direct gap, so the index there is the real part of a complex one, which we haven't tested and which can change fast with the wavelength. The mean index doesn't rise from 656 nm to 486, where it is 3.36 and 3.20, so it has no Abbe number.", "Sunlight (AM1.5G) offers 18.6 mA/cm² above the band gap of 1.84 eV, of which a film 500 nm thick on a mirror, with no reflection at its front, absorbs 15.7. With only the radiative loss of a perfect absorber with that gap, a film's efficiency would be 22.1%. That is as uncertain as the absorption near the edge.", "The shift exceeds the gap that it corrects, so the strength of the absorption near the edge is uncertain. Where that absorption is strong, the index is uncertain too, even at long wavelengths. In a magnet one shift for all transitions is crude, and those within an ion's own shell, which colour many such crystals, are missing. Its magnetic order, with its orbitals, has less symmetry than the given structure, and so adds to any difference between polarisations. Domains, or warmth, would average that part out. If p, d or f levels of Ir form a band edge, spin–orbit coupling mixes them, which can brighten a weak or forbidden transition, though not one that parity forbids.", "The order of its spins splits polarisations that the given structure makes alike, so the spread of the onsets is unsure, and the birefringence may owe something to that order.", "HSE06 can hold up moments and open a false gap in a compound of a 4d or 5d metal that is really a metal, as many ruthenates and molybdates are.", "The remaining notes are on the crystal's structure and ground state.", "In its magnetic order, a distortion shifts atoms by up to 0.03 Å, which is averaged out in the structure that is given.", "Without a U, the gap in r²SCAN of a compound with moments on an open d shell can be several times too narrow."]}, "run_times": {"this_property": ["HSE06 single point with band energies (20 atoms, 32 k-points, bands at 7 k-points, spin-polarised): 1.9 min on 16 vCPUs (AMD EPYC).", "r²SCAN single point with independent-particle optics, 2 runs (20 atoms, 500 k-points, spin-polarised): 6.7 min (1 k-point for the optics, 56 empty bands) and 2.2 h (89 empty bands) on 16 vCPUs (AMD EPYC).", "Together these used 37 vCPU-hours."]}}